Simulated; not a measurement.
{"formula": "Zr5Ir3", "space_group": "P6_3/mcm", "property": "Raman spectrum", "method": {"name": "harmonic modes at Γ, from force constants by perturbation theory in r²SCAN", "program": "The DFT code, with our own scripts for the modes and their symmetries", "known_error": "In our tests on 8 metals, half of 23 measured Raman lines were met within 2.1%, but three were 13 to 15% off."}, "notes": ["The lines' areas aren't calculated.", "The k-points can move a metal's low modes far: in our tests a denser mesh raised one by half in one metal, and made a large imaginary one real in another.", "The values leave out spin–orbit coupling.", "The remaining notes are on the crystal's structure and ground state.", "A real form can lie above another if it is made at high pressure or temperature. DFT can also misrank two forms, as r²SCAN puts rutile above anatase, and hcp Co above bcc."], "caution": "Some of these results are doubtful; see the notes after them.", "structure": {"cell": {"a": 8.039, "c": 5.52}, "sites": [["Zr", "4d", "1/3", "2/3", 0], ["Zr", "6g", 0.2427, 0, 0.25], ["Ir", "6g", 0.6024, 0, 0.25]], "relaxed_in": "r²SCAN", "starting_structure": "a calculated one from the Materials Project"}, "values": {"lines_allowed_by_symmetry": 10, "strongest_line_cm-1": null, "strongest_line_percent_of_area": null, "strongest_line_efficiency_1e-9_per_cm_per_sr": null, "total_efficiency_1e-9_per_cm_per_sr": null, "lines": [{"frequency_cm-1": 52, "symmetry": "E1g", "kinetic_energy_and_motion": "Ir 62%, Zr 38%"}, {"frequency_cm-1": 95, "symmetry": "E2g", "kinetic_energy_and_motion": "Ir 94%"}, {"frequency_cm-1": 100, "symmetry": "E2g", "kinetic_energy_and_motion": "Zr 66%, Ir 34%"}, {"frequency_cm-1": 100, "symmetry": "A1g", "kinetic_energy_and_motion": "Ir 98%"}, {"frequency_cm-1": 103, "symmetry": "E1g", "kinetic_energy_and_motion": "Zr 74%, Ir 26%"}, {"frequency_cm-1": 126, "symmetry": "E2g", "kinetic_energy_and_motion": "Zr 51%, Ir 49%"}, {"frequency_cm-1": 140, "symmetry": "E2g", "kinetic_energy_and_motion": "Zr 77%, Ir 23%"}, {"frequency_cm-1": 148, "symmetry": "E1g", "kinetic_energy_and_motion": "Zr 88%"}, {"frequency_cm-1": 190, "symmetry": "A1g", "kinetic_energy_and_motion": "Zr 98%"}, {"frequency_cm-1": 223, "symmetry": "E2g", "kinetic_energy_and_motion": "Zr 100%"}], "optical_modes_by_where_symmetry_allows_them": {"Raman": "2A1g + 3E1g + 5E2g", "infrared": "2A2u + 4E1u", "neither Raman nor infrared": "3A2g + B1g + 3B1u + 2B2g + 2B2u + 3E2u"}}, "ground_state": {"method": "r²SCAN", "program": "dft", "energy_above_hull_meV_per_atom": 10, "magnetic_order": "none"}, "notes_on_the_results": {"notes": ["In r²SCAN the crystal has no gap, so any laser would be in resonance.", "A separate calculation of its harmonic spectrum, by frozen waves, found no imaginary mode at its own wavevectors.", "The remaining notes are on the crystal's structure and ground state.", "The crystal lies 10 meV per atom above another structure of this formula, one from the Materials Project in space group P6_122."]}, "run_times": {"this_property": ["r²SCAN DFPT Γ-point phonons with their ground state (16 atoms, 324 k-points): 21 min on 16 vCPUs (AMD EPYC)."]}}